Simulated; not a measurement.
{"formula": "La3CuAl2O9", "space_group": "P-3m1", "property": "Bader charges", "method": {"name": "r²SCAN, with Bader's analysis of the density", "program": "our DFT code", "known_error": "In our tests on over 100 crystals, our DFT code's and VASP's mean charges of an element differed by 0.01 e in the median, and by about 0.3 e at most, in perchlorates, where our DFT code's match a calculation with all the electrons."}, "notes": ["Sites are numbered by element in the order of the structure's list, and are given only where an element's atoms differ by 0.05 e or more.", "A Bader charge is not an oxidation state: in a salt it's usually smaller, and in an alloy it also counts how the atoms share the space.", "Our own script averages the atoms' charges, and gives any maximum of the density on a bond between two like atoms of a non-metal or metalloid to those atoms.", "The remaining notes are on the crystal's structure and ground state.", "r²SCAN can choose the wrong magnetic order, or give one to a crystal that really has none."], "caution": "The crystal's structure or ground state is in some doubt; see the notes after the results.", "values": {"mean_charges_e": {"La": 2.16, "Cu": 1.49, "Al": 2.59, "O": -1.46}, "charges_of_unlike_sites_e": {"O1": -1.58, "O2": -1.4}, "mean_basin_volumes_Å3": {"La": 16.9, "Cu": 6.9, "Al": 3.0, "O": 11.4}}, "structure": {"cell": {"a": 5.387, "c": 6.606}, "sites": [["La", "1a", 0, 0, 0], ["La", "2d", "1/3", "2/3", 0.3396], ["Cu", "1b", 0, 0, 0.5], ["Al", "2d", "1/3", "2/3", 0.8409], ["O", "3e", 0.5, 0, 0], ["O", "6i", 0.1701, 0.8299, 0.6707]], "relaxed_in": "r²SCAN", "starting_structure": "a calculated one from the Alexandria database"}, "ground_state": {"method": "r²SCAN", "program": "our DFT code", "energy_above_hull_meV_per_atom": 45, "magnetic_order": "antiferromagnetic"}, "notes_on_the_results": {"notes": ["The remaining notes are on the crystal's structure and ground state.", "A non-collinear magnetic order, of which none was calculated, is likely to be lower.", "Without a U, the gap in r²SCAN of a compound with moments on an open d shell can be several times too narrow."]}, "run_times": {"this_property": ["Our DFT code, r²SCAN single point with Bader charges (30 atoms, 120 k-points, spin-polarised): 34 s on 16 vCPUs (AMD EPYC)."]}}